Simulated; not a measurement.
{"material": "amorphous La₂Si₂O₇", "defect": "Zr in place of La", "method": "These results are calculated by density functional theory, in the hybrid HSE06 unless a key names another functional. The film is modelled by 6 periodic cells, with no surface, which were chosen from 8 for a low energy, a wide gap and few dangling bonds. First the learned potential PET-MAD-S 1.6 quenched them from the melt at about 70 K/ps, with springs to keep hot anions from pairing. r²SCAN then aged each by keeping whichever of over 100 local disturbances lowered it, and r²SCAN+rVV10 relaxed it to zero stress. Plain r²SCAN then relaxed its atoms once more. Each site is a random La atom of a cell. The film only relaxes about the defect, and isn't melted or annealed with it, so an impurity that was there during growth may be bonded otherwise. Our plane-wave PAW DFT code relaxed each charge at fixed volume and spin, first in r²SCAN (500 eV) from distorted starts and from the neighbouring charges' structures, and then in HSE06 (450 eV) from the best of those, at Γ. Spin–orbit coupling and zero-point motion are left out. Charged cells have Kumagai and Oba's correction, and vertical levels that of Gake et al., both in our own code, with the film's dielectric constants from perturbation theory in r²SCAN, at Γ in one to three of its cells.", "known_error": "In our tests, mostly on vacancies, H and main-group guests in oxides and nitrides, a site's thermodynamic level in HSE06 moved by 0.05 eV in VASP at the same structures (root mean square), by 0.2 in a cell four times as large, and by 0.2 with 60% more starts, which moved a mean of six sites by 0.1. Most hardly moved, and a few by 1 eV or more. Those starts moved HSE06's vertical levels by 0.4 eV, and formation energies in both HSE06 and r²SCAN by 0.2, apart from two sites in Si₃N₄. Where we compared them, HSE06's gaps of such cells lay from about 1.5 eV under measured ones (SiO₂ and AlN) to about 1 over (Nb₂O₅), so whether a level near an edge is in a real film's gap isn't settled.", "check_against_measurements": "In HSE06, eleven vertical levels in amorphous oxides were 0.9 eV from measured absorption, photoemission and detrapping energies (root mean square), which misses our bar of 0.6, though an absorption also has the attraction that these leave out. The error in a change was 1.2 eV, against 2.1 for predicting none. HSE06's thermodynamic levels in two silicate glasses failed against redox potentials in melts: under 80% of pairs were in order, and changes were worse than predicting none. A melt compensates each charge and these cells don't, and the errors follow the defect's charge, by about 1 eV for each unit.", "definitions": "A level is the Fermi level at which two relaxed charges are equal in energy, whatever barrier lies between them. A vertical level keeps the atoms of its first charge, and has no attraction between electron and hole. Each method's edges are its own highest filled and lowest empty levels of the same cell with nothing added. They can be tail states, and they and the film's own traps can lie on the miscoordinated atoms that a fast quench leaves. U is the level at which a charge gains an electron less that at which it loses one. It is given only at sites where every carrier is on or beside the defect, and the spin on the Zr changes in both steps with no bond between anions made or broken, so its mean needn't be the difference of the mean levels. A carrier counts as spread if under about half of it lies in a sphere of 15 atoms' volume. So small a cell can't hold a shallow, hydrogen-like state. A state with no unpaired electron is spin-restricted. Each method has its own state of each charge, which is the lowest that it found, except that one with a spread carrier has to be 0.7 eV lower to count, and one with a carrier trapped elsewhere 0.5 eV. Charges that weren't tried can be lower, as the film itself can trap further carriers. A bond is any contact within 0.45 Å of the covalent radii's sum that no third atom bridges at over 80°. Formation energies have the Fermi level at the method's own valence edge, and exchange atoms with ω-Zr and double hcp La. They leave out what the glass itself gained, where undoing the defect shows a gain. If the Zr held all the change, its formal valence would be the charge plus 3. An atom's spin or share is that in its Voronoi cell.", "charges_tried": ["+1", "0", "−1"], "site": "5 of 6", "place_angstrom": [11.52, 8.8, 8.54], "bonds_of_the_La_that_was_there_in_r2scan": "O at 2.36, O at 2.37, O at 2.43, O at 2.48, O at 2.58, O at 2.66, O at 2.80 Å", "the_host_cells_atoms_by_number_of_bonds_in_r2scan": {"La": {"7": 4, "8": 13, "9": 3}, "O": {"2": 2, "3": 37, "4": 31}, "Si": {"4": 20}}, "structure_before_relaxing_made_from_the_r2scan_host": {"lattice_angstrom": [[11.786, 0.058, 0.11], [0.051, 11.281, -0.24], [0.107, -0.241, 11.636]], "positions_angstrom": {"La1": [4.78, 4.21, 3.66], "La2": [4.64, 8.33, 8.77], "La3": [4.33, 10.48, 3.99], "La4": [0.31, 7.92, 4.21], "La5": [5.18, 3.74, 9.41], "La6": [7.48, 11.22, 8.01], "La7": [5.59, -0.11, 11.48], "La8": [0.71, 4.44, 2.29], "La9": [8.58, 6.7, 8.09], "La10": [9.68, 0.58, 11.57], "La11": [2.45, 5.19, 6.98], "La12": [11.77, 4.0, 9.86], "La13": [10.41, 7.96, 0.88], "La14": [6.3, 6.34, 0.72], "La15": [2.99, 0.35, 8.51], "La16": [12.07, 11.17, 2.31], "La17": [8.87, 5.41, 3.88], "La18": [8.49, 3.2, 6.7], "La19": [7.99, 10.57, 2.6], "O20": [4.79, 10.36, 1.65], "O21": [6.49, 4.02, 1.76], "O22": [2.78, 7.4, 10.29], "O23": [6.23, 8.9, 3.96], "O24": [8.56, 5.87, 1.37], "O25": [8.06, 9.65, 6.59], "O26": [0.55, 6.13, 5.84], "O27": [2.44, 9.76, 0.33], "O28": [11.92, 0.78, 7.49], "O29": [6.97, 8.13, 9.32], "O30": [4.5, 5.45, 10.89], "O31": [4.48, 1.74, 5.13], "O32": [2.77, 1.44, 0.52], "O33": [9.53, 3.14, 4.54], "O34": [11.97, 8.89, 2.26], "O35": [10.41, 8.49, 6.34], "O36": [2.8, 3.29, 2.46], "O37": [3.59, 2.59, 7.53], "O38": [2.21, 9.66, 9.34], "O39": [0.2, 4.15, 7.41], "O40": [1.77, 1.69, 9.85], "O41": [11.02, 6.5, 8.27], "O42": [6.56, 6.21, 3.85], "O43": [0.2, 0.73, 0.2], "O44": [4.75, 5.94, 8.18], "O45": [3.5, 8.15, 1.96], "O46": [9.35, 1.18, 7.39], "O47": [9.44, 8.17, 9.94], "O48": [12.16, 8.43, 10.85], "O49": [7.64, 8.42, 0.37], "O50": [4.57, 5.13, 5.78], "O51": [6.71, 3.13, 4.75], "O52": [9.6, 1.11, 2.65], "O53": [2.24, 4.91, 9.64], "O54": [4.41, 5.82, 2.05], "O55": [9.76, 5.34, 6.28], "O56": [11.77, 2.39, 3.24], "O57": [9.77, 10.25, 0.97], "O58": [2.67, 7.62, 7.2], "O59": [8.24, 7.52, 5.2], "O60": [10.84, 5.45, 0.23], "O61": [4.05, 9.81, 6.74], "O62": [7.81, 10.37, 10.43], "O63": [10.66, 1.94, 9.59], "O64": [0.79, 3.28, 0.23], "O65": [5.9, 7.36, 6.23], "O66": [2.18, 6.11, 0.66], "O67": [10.77, 6.39, 3.15], "O68": [6.58, 1.52, 6.77], "O69": [6.47, 0.42, 4.32], "O70": [4.89, 1.89, 2.09], "O71": [7.13, 4.95, 10.31], "O72": [6.96, 5.07, 7.14], "O73": [2.68, 8.84, 4.7], "O74": [7.47, 2.58, 9.24], "O75": [2.68, 0.6, 3.01], "O76": [1.42, 9.88, 6.72], "O77": [2.5, 3.5, 5.28], "O78": [9.9, 3.74, 2.1], "O79": [10.26, 10.76, 8.91], "O80": [7.21, 1.38, 1.05], "O81": [5.1, -0.34, 9.29], "O82": [2.03, 6.26, 3.23], "O83": [5.51, 2.39, 11.3], "O84": [0.24, 10.82, 4.57], "O85": [9.04, 3.42, 11.34], "O86": [2.29, 0.83, 6.03], "O87": [9.29, 4.47, 8.9], "O88": [9.38, 9.58, 4.1], "O89": [4.91, 8.66, 11.22], "Si90": [6.12, 2.6, 1.15], "Si91": [6.63, 7.56, 4.73], "Si92": [2.94, 5.83, 10.77], "Si93": [0.93, 11.26, 5.9], "Si94": [3.02, 6.6, 2.03], "Si95": [10.56, 0.88, 8.4], "Si96": [10.17, 2.49, 3.23], "Si97": [5.58, 5.83, 6.78], "Si98": [6.15, 1.7, 5.23], "Si99": [3.16, 2.26, 5.98], "Si100": [2.76, 8.93, 6.3], "Si101": [3.22, 1.8, 2.07], "Si102": [3.91, 9.25, 0.87], "Si103": [1.92, 8.78, 10.65], "Si104": [1.44, 1.59, 11.42], "Si105": [9.08, 8.95, 5.56], "Si106": [8.24, 3.81, 9.94], "Si107": [8.0, 8.72, 10.49], "Si108": [11.24, 5.53, 6.93], "Si109": [9.53, 4.71, 0.82], "Zr110": [11.52, 8.8, 8.54]}}, "gap_in_hse06_ev": 5.53, "gap_in_r2scan_ev": 4.51, "levels": [{"charges": "+1/0", "above_valence_edge_in_hse06_ev": 4.09, "below_conduction_edge_in_hse06_ev": 1.44, "above_valence_edge_in_r2scan_ev": 3.37}, {"charges": "0/−1", "above_valence_edge_in_hse06_ev": 4.6, "below_conduction_edge_in_hse06_ev": 0.93, "above_valence_edge_in_r2scan_ev": 3.97}], "vertical_levels": [{"from_charge": "+1", "to_charge": "0", "above_valence_edge_in_hse06_ev": 5.51, "below_conduction_edge_in_hse06_ev": 0.02}, {"from_charge": "0", "to_charge": "+1", "above_valence_edge_in_hse06_ev": 2.45, "below_conduction_edge_in_hse06_ev": 3.08}, {"from_charge": "−1", "to_charge": "0", "above_valence_edge_in_hse06_ev": 1.17, "below_conduction_edge_in_hse06_ev": 4.36}], "u_by_charge_in_hse06_ev": {"0": 0.51}, "states_in_hse06": [{"charge": "+1", "unpaired_electrons": 0, "lowest_of_the_charges_tried_at_fermi_levels": "below 4.09 eV", "formation_energy_in_r2scan_ev": -1.01, "correction_included_in_hse06_ev": 0.06, "bonds_of_the_added_Zr": "O at 1.97, O at 1.99, O at 2.07, O at 2.08, O at 2.09 Å", "unpaired_electrons_tried_in_either_method": [0], "starts": {"HSE06": 2, "r²SCAN": 9}, "largest_force_ev_per_angstrom": 0.026, "relaxed_positions_of_atoms_that_moved_over_0.15_angstrom": {"La6": [7.35, 11.06, 7.85], "La9": [8.48, 6.49, 8.14], "La10": [9.58, 0.52, 11.85], "La12": [11.79, 3.84, 9.91], "La16": [12.36, 11.25, 2.45], "La19": [8.32, 10.56, 3.23], "O20": [4.59, 10.4, 1.54], "O22": [2.7, 7.29, 10.21], "O25": [8.12, 10.12, 5.87], "O27": [2.27, 9.64, 0.26], "O28": [11.86, 0.94, 7.52], "O29": [7.07, 8.39, 8.94], "O32": [2.66, 1.36, 0.65], "O35": [10.0, 8.55, 6.97], "O38": [2.49, 9.62, 9.29], "O40": [1.67, 1.53, 9.94], "O43": [0.1, 0.68, 0.38], "O46": [9.26, 1.07, 7.65], "O48": [12.12, 8.48, 10.53], "O49": [7.44, 8.26, -0.01], "O57": [9.39, 10.06, 1.19], "O59": [8.15, 7.5, 5.51], "O62": [7.91, 10.41, 10.32], "O63": [10.59, 1.76, 9.8], "O71": [7.22, 5.07, 10.18], "O73": [2.6, 8.99, 4.69], "O75": [2.75, 0.66, 3.13], "O79": [10.61, 10.55, 8.87], "O84": [0.15, 10.96, 4.65], "O87": [9.36, 4.33, 8.89], "O88": [9.82, 8.98, 4.25], "O89": [4.8, 8.73, 11.09], "Si95": [10.58, 0.8, 8.53], "Si102": [3.79, 9.26, 0.76], "Si103": [1.92, 8.72, 10.48], "Si104": [1.35, 1.49, 11.51], "Si105": [9.09, 8.87, 5.68], "Si107": [7.94, 8.77, 10.29], "Zr110": [11.05, 8.63, 8.77]}}, {"charge": "0", "unpaired_electrons": 1, "carriers": "on or beside the defect", "lowest_of_the_charges_tried_at_fermi_levels": "above 4.09 eV and below 4.60 eV", "formation_energy_in_r2scan_ev": 2.36, "bonds_of_the_added_Zr": "O at 2.05, O at 2.08, O at 2.19, O at 2.19, O at 2.22 Å", "atoms_with_most_spin": [{"atom": "Zr110", "spin": 0.63}, {"atom": "La9", "spin": 0.11, "from_the_added_atom_angstrom": 3.3, "bonds": "O at 2.43, O at 2.44, O at 2.45, O at 2.47, O at 2.62, O at 2.65, O at 2.79 Å"}], "unpaired_electrons_tried_in_either_method": [1], "starts": {"HSE06": 1, "r²SCAN": 12}, "largest_force_ev_per_angstrom": 0.028, "relaxed_positions_of_atoms_that_moved_over_0.15_angstrom": {"La9": [8.45, 6.53, 8.27], "La12": [11.82, 3.85, 9.87], "O20": [4.55, 10.4, 1.56], "O22": [2.68, 7.3, 10.18], "O27": [2.22, 9.6, 0.24], "O35": [10.48, 8.65, 6.43], "O38": [2.56, 9.65, 9.32], "O39": [0.21, 4.28, 7.5], "O41": [10.92, 6.61, 8.26], "O47": [9.44, 8.15, 10.13], "O48": [12.08, 8.51, 10.45], "O49": [7.51, 8.46, 0.42], "O53": [2.31, 4.78, 9.66], "O63": [10.64, 1.78, 9.68], "O79": [10.28, 10.62, 8.79], "Si102": [3.73, 9.25, 0.78], "Si103": [1.87, 8.73, 10.43], "Zr110": [10.9, 8.67, 8.58]}}, {"charge": "−1", "unpaired_electrons": 0, "carriers": "on or beside the defect", "lowest_of_the_charges_tried_at_fermi_levels": "above 4.60 eV", "formation_energy_in_r2scan_ev": 6.33, "correction_included_in_hse06_ev": 0.16, "bonds_of_the_added_Zr": "O at 1.91, O at 2.09, O at 2.11, O at 2.14, O at 2.53, Si at 2.95 Å", "other_minima": [{"uncorrected_energy_over_this_in_hse06_ev": 0.06, "unpaired_electrons": 0}, {"uncorrected_energy_over_this_in_hse06_ev": 0.21, "unpaired_electrons": 2, "carriers": "some trapped elsewhere in the film"}], "unpaired_electrons_tried_in_either_method": [0, 2], "starts": {"HSE06": 3, "r²SCAN": 22}, "largest_force_ev_per_angstrom": 0.049, "relaxed_positions_of_atoms_that_moved_over_0.15_angstrom": {"La1": [4.95, 4.25, 3.52], "La3": [4.29, 10.45, 3.83], "La4": [0.61, 7.8, 4.08], "La6": [7.67, 10.82, 7.66], "La7": [5.84, -0.46, 11.45], "La9": [8.54, 6.65, 8.37], "La10": [9.65, 0.6, 11.74], "La12": [11.77, 3.75, 9.89], "La13": [10.36, 7.98, 1.16], "La14": [6.31, 6.56, 0.51], "La15": [3.39, 0.4, 8.56], "La17": [9.09, 5.55, 4.0], "La19": [8.12, 10.54, 2.87], "O20": [4.37, 10.4, 1.43], "O21": [6.33, 3.98, 1.46], "O22": [2.48, 7.26, 10.04], "O25": [8.57, 10.3, 5.37], "O27": [2.07, 9.53, 0.07], "O28": [11.87, 1.15, 7.37], "O29": [6.95, 8.11, 9.58], "O30": [4.51, 5.58, 10.78], "O35": [10.75, 8.7, 5.9], "O37": [3.77, 2.66, 7.57], "O38": [2.84, 9.66, 9.27], "O39": [0.21, 4.43, 7.61], "O40": [1.81, 1.42, 9.87], "O41": [10.94, 6.88, 8.07], "O42": [6.78, 6.21, 4.04], "O45": [3.22, 8.22, 1.96], "O46": [9.28, 1.12, 7.67], "O47": [9.29, 7.75, 10.6], "O48": [12.11, 8.89, 9.81], "O49": [7.23, 8.95, 0.52], "O52": [9.57, 1.15, 2.8], "O53": [2.3, 4.7, 9.68], "O54": [4.6, 6.07, 2.02], "O59": [8.25, 7.68, 5.56], "O62": [8.16, 10.37, 10.29], "O63": [10.69, 1.61, 9.75], "O67": [11.01, 6.26, 3.05], "O68": [6.66, 1.35, 6.67], "O69": [6.31, 0.41, 4.18], "O71": [7.24, 5.11, 10.25], "O73": [2.63, 9.02, 4.75], "O74": [7.39, 2.75, 9.21], "O76": [1.33, 10.0, 6.83], "O77": [2.39, 3.5, 5.45], "O79": [9.17, 8.96, 8.03], "O81": [5.46, -0.55, 9.21], "O82": [2.2, 6.12, 3.19], "O83": [5.39, 2.12, 11.15], "O84": [0.32, 11.04, 4.61], "O86": [2.41, 0.86, 6.2], "O87": [9.43, 4.4, 8.98], "O88": [9.47, 8.65, 3.55], "O89": [4.65, 8.44, 11.21], "Si90": [6.02, 2.5, 0.97], "Si91": [6.7, 7.58, 4.89], "Si93": [0.95, 11.44, 5.99], "Si95": [10.67, 0.62, 8.42], "Si100": [2.7, 9.08, 6.36], "Si102": [3.55, 9.21, 0.72], "Si103": [1.85, 8.79, 10.18], "Si105": [9.32, 8.9, 5.16], "Si107": [8.04, 8.76, 10.66], "Si108": [11.21, 5.68, 6.96], "Zr110": [11.08, 8.98, 7.99]}}]}